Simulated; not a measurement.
{"material": "amorphous Si₀.₆Al₀.₄O₀.₇₂N₀.₇₂ on GaAs", "family": "amorphous insulators on silicon, germanium and other cubic channels", "design": {"channel": "GaAs", "host": "Si", "guest": "Al", "share": 0.4, "nitrogen": 0.5}, "what": "one periodic stack of amorphous Si₀.₆Al₀.₄O₀.₇₂N₀.₇₂ and GaAs(001), with two interfaces", "formula": "Al27Ga48As40N53O53Si40", "method": "A stack is periodic, with two abrupt interfaces on GaAs(001), and has no native oxide, interlayer, hydrogen or fixed charge. Both of the channel's faces end in Ga. The insulator has just enough extra anions to take the electrons of the faces' cut bonds. The insulator was melted and quenched between the faces by the learned potential PET-MAD, with every mass set to 25 u, under restraints that keep the channel whole, its back bonds free of anions, the anions apart and the film unpolarised. Then r²SCAN relaxed it for up to about eight steps at one k-point, with the channel's inner planes held, and lined up the two sides by the potentials at their atoms. The insulator's edges are medians over 6 cells of the glass alone, which PET-MAD quenched and r²SCAN relaxed. They are from PBE0 with 1/ε∞ of exact exchange, in one snapshot of PET-MAD's zero-point and 300 K vibrations. The channel's edges are HSE06's at r²SCAN's lattice, with the valence edge raised as spin–orbit coupling raises r²SCAN's. The code is our DFT code, but for the channel's lattice and spin–orbit shift and the glass's ε∞, which are VASP's.", "check_against_measurements": {"summary": "This method failed its check, against internal photoemission from one group on 12 channels and photoemission from seven groups on silicon. Between channels, a change in the insulator's conduction edge over the channel's valence edge was 0.68 eV off (root mean square), where 0.5 was allowed and predicting no change gives 0.70. A change of insulator was 0.69 eV off for electrons, against 0.64, and 0.87 for holes, against 0.92. Without silica, both were about twice as far off as predicting no change. Against internal photoemission, the conduction edges of insulators other than silica lay 0.5 eV too low on silicon, on average, and 0.5 eV too high on germanium. Barriers for holes were 0.7 eV too high on average, and Al₂O₃'s and HfO₂'s on silicon 0.9 to 2.3 eV too high. Nine of the alloy channels weren't compared, SiGe among them. The channel's gap, which the barrier for electrons subtracts, is unchecked, as are the density, the permittivity and the bonds.", "properties": {}}, "caveats": ["The potential feels no long-range field, and it sets where the ions near the interface end up, and so the interface's dipole. Melting eight pairs again in r²SCAN moved their mean barriers by up to 0.7 eV, and the standard errors leave that out.", "A stack has a gap if r²SCAN gives it over 0.3 eV at its one k-point. The others are averaged in, and the mean is unsound if they are the majority.", "By our own rule, a cell is partly crystallised if its cations' strongest Bragg peak is over half a perfect crystal's. Glassy ones have 0.15 to 0.4 of it, and some lie between.", "The hybrid's gaps of these glasses can miss those of real films by about 2 eV either way. Silica's is 9.9 eV against a measured 8.9 (Afanas'ev and Stesmans, 2000)."], "this_stack": {"electron_barrier_ev": 3.019, "hole_barrier_ev": 1.586, "r2scan_gap_at_one_k_point_ev": 0.835}, "mean_of_all_stacks": {"electron_barrier_ev": 2.521, "hole_barrier_ev": 2.083, "percent_with_a_gap": 80.0}, "partly_crystallised": false, "strongest_bragg_peak_of_the_cations": 0.198, "mean_atom_of_the_channel_faces": {"bonds_to_insulator_anions": 1.875, "bonds_to_insulator_cations": 0.312, "bonds_along_the_face": 0.0, "share_with_under_four_bonds": 0.188}, "largest_force_left_ev_angstrom": 0.356, "quench_ps": 13.8, "structure_from_learned_potential": {"lattice_angstrom": [[11.336, 0.0, 0.0], [0.0, 11.336, 0.0], [0.0, 0.0, 33.234]], "sites_fractional": [["Ga", 0.0309, 0.0364, 0.4432], ["Ga", 0.2239, 0.2634, 0.43], ["Ga", 0.011, 0.5422, 0.4334], ["Ga", 0.2759, 0.8018, 0.4317], ["Ga", 0.4931, 0.997, 0.4297], ["Ga", 0.7539, 0.2662, 0.4112], ["Ga", 0.5373, 0.535, 0.4181], ["Ga", 0.7341, 0.7305, 0.4294], ["As", 0.1097, 0.3887, 0.3865], ["As", 0.3755, 0.1423, 0.3894], ["As", 0.121, 0.8923, 0.3906], ["As", 0.3696, 0.6352, 0.389], ["As", 0.6164, 0.3811, 0.3753], ["As", 0.8876, 0.1211, 0.3881], ["As", 0.6231, 0.8748, 0.3858], ["As", 0.8841, 0.6434, 0.3842], ["Ga", 0.0002, 0.253, 0.3416], ["Ga", 0.254, 0.0083, 0.3452], ["Ga", 0.0075, 0.7623, 0.342], ["Ga", 0.2498, 0.5012, 0.3436], ["Ga", 0.4913, 0.2441, 0.3392], ["Ga", 0.7505, 0.9965, 0.3431], ["Ga", 0.4995, 0.7537, 0.3421], ["Ga", 0.7624, 0.5106, 0.3401], ["As", 0.125, 0.125, 0.2985], ["As", 0.375, 0.375, 0.2985], ["As", 0.125, 0.625, 0.2985], ["As", 0.375, 0.875, 0.2985], ["As", 0.625, 0.125, 0.2985], ["As", 0.875, 0.375, 0.2985], ["As", 0.625, 0.625, 0.2985], ["As", 0.875, 0.875, 0.2985], ["Ga", 0.0, 0.0, 0.2558], ["Ga", 0.25, 0.25, 0.2558], ["Ga", 0.0, 0.5, 0.2558], ["Ga", 0.25, 0.75, 0.2558], ["Ga", 0.5, 0.0, 0.2558], ["Ga", 0.75, 0.25, 0.2558], ["Ga", 0.5, 0.5, 0.2558], ["Ga", 0.75, 0.75, 0.2558], ["As", 0.125, 0.375, 0.2132], ["As", 0.375, 0.125, 0.2132], ["As", 0.125, 0.875, 0.2132], ["As", 0.375, 0.625, 0.2132], ["As", 0.625, 0.375, 0.2132], ["As", 0.875, 0.125, 0.2132], ["As", 0.625, 0.875, 0.2132], ["As", 0.875, 0.625, 0.2132], ["Ga", 0.0, 0.25, 0.1706], ["Ga", 0.25, 0.0, 0.1706], ["Ga", 0.0, 0.75, 0.1706], ["Ga", 0.25, 0.5, 0.1706], ["Ga", 0.5, 0.25, 0.1706], ["Ga", 0.75, 0.0, 0.1706], ["Ga", 0.5, 0.75, 0.1706], ["Ga", 0.75, 0.5, 0.1706], ["As", 0.125, 0.125, 0.1279], ["As", 0.375, 0.375, 0.1279], ["As", 0.125, 0.625, 0.1279], ["As", 0.375, 0.875, 0.1279], ["As", 0.625, 0.125, 0.1279], ["As", 0.875, 0.375, 0.1279], ["As", 0.625, 0.625, 0.1279], ["As", 0.875, 0.875, 0.1279], ["Ga", 0.9932, 0.0079, 0.0848], ["Ga", 0.25, 0.252, 0.0842], ["Ga", 0.0089, 0.4868, 0.0876], ["Ga", 0.2474, 0.7564, 0.0861], ["Ga", 0.5052, 0.9963, 0.0868], ["Ga", 0.7619, 0.242, 0.0822], ["Ga", 0.4976, 0.5048, 0.0848], ["Ga", 0.7385, 0.7596, 0.0878], ["As", 0.114, 0.362, 0.0377], ["As", 0.3945, 0.1342, 0.0461], ["As", 0.1267, 0.8903, 0.0447], ["As", 0.3693, 0.6328, 0.0424], ["As", 0.6441, 0.3871, 0.0404], ["As", 0.8808, 0.1161, 0.0319], ["As", 0.6091, 0.8648, 0.0419], ["As", 0.8781, 0.6255, 0.0556], ["Ga", 0.0495, 0.1965, 0.9836], ["Ga", 0.2704, 0.0048, 0.0051], ["Ga", 0.9907, 0.7535, 0.0142], ["Ga", 0.2071, 0.5331, 0.009], ["Ga", 0.5244, 0.2627, 0.0015], ["Ga", 0.7415, 0.9742, 0.9976], ["Ga", 0.4893, 0.7254, 0.9873], ["Ga", 0.7759, 0.5184, 0.0054], ["O", 0.1336, 0.2238, 0.797], ["N", 0.5196, 0.8556, 0.5228], ["Al", 0.9905, 0.311, 0.6622], ["N", 0.8007, 0.1948, 0.5257], ["Al", 0.6786, 0.6555, 0.6272], ["O", 0.2238, 0.9854, 0.9055], ["N", 0.8071, 0.5946, 0.9581], ["Al", 0.4425, 0.7434, 0.6776], ["Si", 0.7719, 0.4562, 0.7055], ["Si", 0.3295, 0.5062, 0.6479], ["O", 0.4293, 0.8828, 0.6616], ["O", 0.9695, 0.6521, 0.7289], ["N", 0.0468, 0.7691, 0.6443], ["Si", 0.5946, 0.1906, 0.6775], ["O", 0.0771, 0.0211, 0.6404], ["N", 0.7876, 0.9433, 0.5376], ["Si", 0.758, 0.8961, 0.5867], ["Si", 0.8805, 0.0753, 0.5297], ["N", 0.2176, 0.1346, 0.9731], ["Al", 0.6441, 0.13, 0.9193], ["N", 0.1488, 0.8183, 0.8372], ["Si", 0.7697, 0.7387, 0.9563], ["Si", 0.6511, 0.1049, 0.7601], ["N", 0.3114, 0.073, 0.8225], ["N", 0.6403, 0.23, 0.792], ["N", 0.2358, 0.3389, 0.4815], ["Al", 0.8671, 0.9308, 0.75], ["Si", 0.3174, 0.87, 0.9246], ["O", 0.2429, 0.5239, 0.9511], ["Si", 0.8475, 0.6605, 0.7544], ["Si", 0.0108, 0.8806, 0.826], ["O", 0.511, 0.1773, 0.9538], ["N", 0.3661, 0.6625, 0.8319], ["Si", 0.7557, 0.4921, 0.473], ["Al", 0.0338, 0.0927, 0.7944], ["Si", 0.4028, 0.9895, 0.7914], ["N", 0.6658, 0.5022, 0.6029], ["Si", 0.0165, 0.5221, 0.7156], ["N", 0.7047, 0.4184, 0.8241], ["O", 0.7503, 0.3432, 0.4604], ["Si", 0.8841, 0.8657, 0.4996], ["O", 0.4687, 0.5883, 0.9557], ["N", 0.9512, 0.1756, 0.7594], ["N", 0.9167, 0.445, 0.686], ["Si", 0.1627, 0.7168, 0.6716], ["O", 0.9939, 0.5959, 0.5963], ["N", 0.4955, 0.0634, 0.7605], ["O", 0.767, 0.1963, 0.94], ["Al", 0.5864, 0.6021, 0.72], ["N", 0.7483, 0.0105, 0.7826], ["N", 0.306, 0.6632, 0.6619], ["N", 0.6621, 0.5838, 0.4485], ["N", 0.8977, 0.5918, 0.7982], ["Si", 0.1789, 0.1357, 0.9209], ["N", 0.4975, 0.1043, 0.5686], ["O", 0.8021, 0.8008, 0.9141], ["O", 0.1462, 0.1399, 0.4618], ["Si", 0.2808, 0.2196, 0.804], ["Si", 0.7162, 0.2976, 0.5097], ["O", 0.8011, 0.2164, 0.8615], ["Al", 0.3853, 0.7585, 0.7758], ["O", 0.8079, 0.7935, 0.7589], ["Si", 0.4906, 0.4001, 0.7128], ["Si", 0.1596, 0.4495, 0.4999], ["O", 0.8431, 0.8219, 0.989], ["N", 0.4468, 0.8551, 0.9003], ["N", 0.4892, 0.2518, 0.7061], ["O", 0.3357, 0.0707, 0.6975], ["Si", 0.0547, 0.2855, 0.751], ["O", 0.3689, 0.1273, 0.5013], ["O", 0.5761, 0.2767, 0.5092], ["O", 0.1647, 0.6669, 0.5522], ["N", 0.1574, 0.8488, 0.6987], ["N", 0.4505, 0.6925, 0.7321], ["Si", 0.1239, 0.5531, 0.5799], ["O", 0.3082, 0.908, 0.7657], ["Si", 0.8273, 0.5023, 0.8327], ["Al", 0.1421, 0.6438, 0.9375], ["Si", 0.5912, 0.4066, 0.6323], ["N", 0.92, 0.9714, 0.6961], ["N", 0.9443, 1.0, 0.4883], ["Al", 0.2068, 0.9731, 0.8509], ["Al", 0.9773, 0.1317, 0.706], ["N", 0.6578, 0.7781, 0.5893], ["O", 0.6608, 0.0083, 0.8775], ["Si", 0.3814, 0.486, 0.9414], ["O", 0.2303, 0.7852, 0.4898], ["Al", 0.3127, 0.4932, 0.84], ["N", 0.1237, 0.5768, 0.4762], ["Si", 0.342, 0.0746, 0.5705], ["Si", 0.0283, 0.503, 0.8059], ["N", 0.2161, 0.4776, 0.6146], ["O", 0.0542, 0.0229, 0.8438], ["N", 0.8113, 0.5964, 0.8739], ["Si", 0.2124, 0.6866, 0.8185], ["Al", 0.6545, 0.916, 0.4992], ["Al", 0.3558, 0.2175, 0.9532], ["O", 0.8218, 0.6637, 0.6445], ["Si", 0.6565, 0.3761, 0.7752], ["Si", 0.0452, 0.9081, 0.6683], ["N", 0.3386, 0.3363, 0.8278], ["O", 0.8881, 0.1894, 0.6653], ["O", 0.572, 0.2472, 0.8752], ["N", 0.3614, 0.4662, 0.6983], ["Al", 0.3635, 0.8849, 0.5062], ["O", 0.3138, 0.0498, 0.6189], ["O", 0.8837, 0.8327, 0.5981], ["O", 0.5183, 0.0836, 0.6504], ["Al", 0.8794, 0.2484, 0.9085], ["Si", 0.1221, 0.703, 0.5066], ["O", 0.1012, 0.6532, 0.9897], ["Al", 0.2318, 0.1902, 0.5063], ["N", 0.2262, 0.6984, 0.7666], ["N", 0.1559, 0.5513, 0.8305], ["O", 0.315, 0.2217, 0.7569], ["Al", 0.6086, 0.8864, 0.9116], ["O", 0.351, 0.896, 0.9723], ["Si", 0.5632, 0.7466, 0.5513], ["Si", 0.6354, 0.5177, 0.5541], ["Si", 0.9325, 0.7097, 0.6192], ["Al", 0.3019, 0.6019, 0.7223], ["Si", 0.5977, 0.1146, 0.606], ["Al", 0.7476, 0.9678, 0.8343], ["N", 0.0542, 0.437, 0.7592], ["O", 0.8921, 0.5212, 0.4699], ["O", 0.6528, 0.9912, 0.951], ["O", 0.9506, 0.4212, 0.838], ["N", 0.6881, 0.1143, 0.7075], ["O", 0.9924, 0.7689, 0.5069], ["Si", 0.7896, 0.7448, 0.8681], ["Si", 0.6842, 0.2708, 0.84], ["O", 0.0656, 0.2694, 0.6169], ["O", 0.626, 0.7645, 0.9557], ["O", 0.8863, 0.4009, 0.919], ["N", 0.0337, 0.1825, 0.926], ["Al", 0.4112, 0.291, 0.8735], ["N", 0.0235, 0.9274, 0.7761], ["N", 0.2981, 0.2123, 0.9035], ["N", 0.3818, 0.9046, 0.4525], ["O", 0.9765, 0.0793, 0.5652], ["N", 0.1179, 0.4342, 0.5474], ["O", 0.4483, 0.442, 0.6268], ["N", 0.7239, 0.4495, 0.5218], ["N", 0.719, 0.0202, 0.6162], ["O", 0.5767, 0.6718, 0.6675], ["O", 0.014, 0.6023, 0.9154], ["Si", 0.3894, 0.0135, 0.6571], ["N", 0.5412, 0.4562, 0.7565], ["Al", 0.4758, 0.7719, 0.8541], ["N", 0.6255, 0.437, 0.6823], ["N", 0.7429, 0.5871, 0.7294], ["O", 0.2293, 0.7591, 0.9226], ["Al", 0.0838, 0.118, 0.5986], ["O", 0.591, 0.0448, 0.4762], ["N", 0.2229, 0.1812, 0.5644], ["Al", 0.1784, 0.3331, 0.5863], ["O", 0.765, 0.3611, 0.7427], ["O", 0.4679, 0.8686, 0.8108], ["N", 0.0881, 0.255, 0.703], ["Al", 0.7973, 0.0608, 0.6656], ["Si", 0.4064, 0.1505, 0.7298], ["N", 0.532, 0.6093, 0.5412], ["N", 0.7647, 0.8169, 0.4748], ["O", 0.3023, 0.9538, 0.5484], ["Si", 0.8857, 0.5408, 0.9159], ["Al", 0.5152, 0.1385, 0.5129], ["O", 0.3949, 0.365, 0.9707], ["N", 0.8696, 0.8519, 0.843], ["O", 0.6426, 0.7772, 0.863], ["N", 0.6256, 0.254, 0.6307], ["O", 0.3912, 0.4491, 0.8936], ["Al", 0.1626, 0.849, 0.7523], ["O", 0.1392, 0.5796, 0.6956]]}, "structure_after_r2scan": {"lattice_angstrom": [[11.336, 0.0, 0.0], [0.0, 11.336, 0.0], [0.0, 0.0, 33.234]], "sites_fractional": [["Ga", 0.0351, 0.0194, 0.4422], ["Ga", 0.2238, 0.2474, 0.4284], ["Ga", 0.0067, 0.5186, 0.4286], ["Ga", 0.2727, 0.7888, 0.4292], ["Ga", 0.4856, 0.9967, 0.4335], ["Ga", 0.76, 0.263, 0.4133], ["Ga", 0.535, 0.5213, 0.4159], ["Ga", 0.7295, 0.7165, 0.4281], ["As", 0.1155, 0.3782, 0.3838], ["As", 0.3781, 0.137, 0.3889], ["As", 0.1222, 0.8843, 0.3883], ["As", 0.3705, 0.6283, 0.3873], ["As", 0.6249, 0.3747, 0.373], ["As", 0.8895, 0.116, 0.3888], ["As", 0.6195, 0.8706, 0.3873], ["As", 0.8855, 0.639, 0.3835], ["Ga", 0.9972, 0.2487, 0.3414], ["Ga", 0.2548, 0.0054, 0.3449], ["Ga", 0.0066, 0.7603, 0.3413], ["Ga", 0.2499, 0.4985, 0.3428], ["Ga", 0.492, 0.2425, 0.3389], ["Ga", 0.7478, 0.9932, 0.3445], ["Ga", 0.4994, 0.7528, 0.3423], ["Ga", 0.7634, 0.5111, 0.3398], ["As", 0.125, 0.125, 0.2985], ["As", 0.375, 0.375, 0.2985], ["As", 0.125, 0.625, 0.2985], ["As", 0.375, 0.875, 0.2985], ["As", 0.625, 0.125, 0.2985], ["As", 0.875, 0.375, 0.2985], ["As", 0.625, 0.625, 0.2985], ["As", 0.875, 0.875, 0.2985], ["Ga", 0.0, 0.0, 0.2558], ["Ga", 0.25, 0.25, 0.2558], ["Ga", 0.0, 0.5, 0.2558], ["Ga", 0.25, 0.75, 0.2558], ["Ga", 0.5, 0.0, 0.2558], ["Ga", 0.75, 0.25, 0.2558], ["Ga", 0.5, 0.5, 0.2558], ["Ga", 0.75, 0.75, 0.2558], ["As", 0.125, 0.375, 0.2132], ["As", 0.375, 0.125, 0.2132], ["As", 0.125, 0.875, 0.2132], ["As", 0.375, 0.625, 0.2132], ["As", 0.625, 0.375, 0.2132], ["As", 0.875, 0.125, 0.2132], ["As", 0.625, 0.875, 0.2132], ["As", 0.875, 0.625, 0.2132], ["Ga", 0.0, 0.25, 0.1706], ["Ga", 0.25, 0.0, 0.1706], ["Ga", 0.0, 0.75, 0.1706], ["Ga", 0.25, 0.5, 0.1706], ["Ga", 0.5, 0.25, 0.1706], ["Ga", 0.75, 0.0, 0.1706], ["Ga", 0.5, 0.75, 0.1706], ["Ga", 0.75, 0.5, 0.1706], ["As", 0.125, 0.125, 0.1279], ["As", 0.375, 0.375, 0.1279], ["As", 0.125, 0.625, 0.1279], ["As", 0.375, 0.875, 0.1279], ["As", 0.625, 0.125, 0.1279], ["As", 0.875, 0.375, 0.1279], ["As", 0.625, 0.625, 0.1279], ["As", 0.875, 0.875, 0.1279], ["Ga", 0.9963, 0.0035, 0.0838], ["Ga", 0.251, 0.2488, 0.0831], ["Ga", 0.0097, 0.4849, 0.0867], ["Ga", 0.2489, 0.7518, 0.0856], ["Ga", 0.5101, 0.9947, 0.0871], ["Ga", 0.7645, 0.2368, 0.0819], ["Ga", 0.4998, 0.5009, 0.0845], ["Ga", 0.739, 0.7598, 0.0875], ["As", 0.109, 0.3508, 0.0365], ["As", 0.3933, 0.1235, 0.0445], ["As", 0.1252, 0.8782, 0.0427], ["As", 0.3661, 0.6221, 0.0413], ["As", 0.6412, 0.376, 0.0397], ["As", 0.8808, 0.1045, 0.0298], ["As", 0.6058, 0.8596, 0.0431], ["As", 0.8756, 0.6219, 0.054], ["Ga", 0.0493, 0.1709, 0.9815], ["Ga", 0.2769, 0.9819, 0.0037], ["Ga", 0.9869, 0.7431, 0.0097], ["Ga", 0.2018, 0.5206, 0.0075], ["Ga", 0.5237, 0.2495, 0.9993], ["Ga", 0.7392, 0.9564, 0.9958], ["Ga", 0.4641, 0.7064, 0.9825], ["Ga", 0.776, 0.5048, 0.0053], ["O", 0.1257, 0.1925, 0.7964], ["N", 0.5192, 0.8234, 0.5178], ["Al", 0.9863, 0.2783, 0.6617], ["N", 0.8342, 0.1826, 0.5139], ["Al", 0.6733, 0.6275, 0.6249], ["O", 0.2289, 0.9549, 0.9036], ["N", 0.7996, 0.5752, 0.9562], ["Al", 0.4378, 0.7121, 0.6766], ["Si", 0.767, 0.4253, 0.7036], ["Si", 0.3253, 0.4795, 0.6461], ["O", 0.4258, 0.8518, 0.6609], ["O", 0.9649, 0.6182, 0.7279], ["N", 0.0417, 0.7389, 0.6429], ["Si", 0.5869, 0.1632, 0.6763], ["O", 0.0721, 0.9881, 0.639], ["N", 0.7882, 0.9261, 0.5357], ["Si", 0.7559, 0.8712, 0.5846], ["Si", 0.8898, 0.0549, 0.5267], ["N", 0.2182, 0.1083, 0.9712], ["Al", 0.6434, 0.1122, 0.9171], ["N", 0.1453, 0.7875, 0.8352], ["Si", 0.7527, 0.716, 0.956], ["Si", 0.6445, 0.0727, 0.7584], ["N", 0.3033, 0.0431, 0.8205], ["N", 0.6381, 0.1983, 0.7904], ["N", 0.2239, 0.3208, 0.4792], ["Al", 0.8598, 0.8982, 0.749], ["Si", 0.3224, 0.8391, 0.9213], ["O", 0.2322, 0.4989, 0.9491], ["Si", 0.8427, 0.627, 0.7532], ["Si", 0.0052, 0.848, 0.8258], ["O", 0.5115, 0.1603, 0.9524], ["N", 0.3632, 0.6322, 0.8291], ["Si", 0.7464, 0.4628, 0.4685], ["Al", 0.0239, 0.0609, 0.7947], ["Si", 0.3939, 0.9613, 0.7891], ["N", 0.6632, 0.4717, 0.6006], ["Si", 0.012, 0.4888, 0.7145], ["N", 0.7009, 0.3877, 0.822], ["O", 0.6975, 0.3169, 0.4613], ["Si", 0.8837, 0.8453, 0.4984], ["O", 0.4538, 0.5713, 0.9505], ["N", 0.9432, 0.1428, 0.7589], ["N", 0.9122, 0.4143, 0.684], ["Si", 0.1563, 0.6868, 0.6711], ["O", 0.9885, 0.5731, 0.5921], ["N", 0.4874, 0.0345, 0.7581], ["O", 0.7663, 0.174, 0.9398], ["Al", 0.5816, 0.5726, 0.7196], ["N", 0.7375, 0.9733, 0.7797], ["N", 0.2997, 0.6351, 0.6603], ["N", 0.6626, 0.5669, 0.4457], ["N", 0.8922, 0.5583, 0.7969], ["Si", 0.1805, 0.109, 0.9194], ["N", 0.4886, 0.0703, 0.568], ["O", 0.7406, 0.7679, 0.9096], ["O", 0.157, 0.1161, 0.4582], ["Si", 0.2734, 0.1894, 0.8027], ["Si", 0.7305, 0.2782, 0.512], ["O", 0.7972, 0.194, 0.8622], ["Al", 0.3783, 0.7306, 0.7736], ["O", 0.8048, 0.76, 0.7583], ["Si", 0.4858, 0.3709, 0.7109], ["Si", 0.1425, 0.4239, 0.499], ["O", 0.8423, 0.8083, 0.9805], ["N", 0.4547, 0.8189, 0.8982], ["N", 0.4792, 0.223, 0.7039], ["O", 0.3264, 0.0426, 0.6954], ["Si", 0.0485, 0.2521, 0.7509], ["O", 0.3843, 0.1402, 0.4925], ["O", 0.6011, 0.2506, 0.5293], ["O", 0.1647, 0.6373, 0.549], ["N", 0.1492, 0.8187, 0.698], ["N", 0.4456, 0.6623, 0.7305], ["Si", 0.1192, 0.5266, 0.5781], ["O", 0.3007, 0.8794, 0.7631], ["Si", 0.8231, 0.4702, 0.8318], ["Al", 0.1371, 0.6215, 0.9345], ["Si", 0.5861, 0.3773, 0.6302], ["N", 0.9123, 0.94, 0.6947], ["N", 0.9524, 0.9742, 0.4867], ["Al", 0.2018, 0.9419, 0.8492], ["Al", 0.9693, 0.1, 0.7058], ["N", 0.6581, 0.7494, 0.5848], ["O", 0.6543, 0.9782, 0.8732], ["Si", 0.3709, 0.4633, 0.9385], ["O", 0.2276, 0.7554, 0.486], ["Al", 0.3088, 0.4633, 0.8387], ["N", 0.1018, 0.5502, 0.4753], ["Si", 0.3361, 0.0465, 0.5707], ["Si", 0.024, 0.4713, 0.8049], ["N", 0.213, 0.4523, 0.6119], ["O", 0.0489, 0.9902, 0.8434], ["N", 0.8027, 0.5647, 0.8729], ["Si", 0.2088, 0.6557, 0.8167], ["Al", 0.6538, 0.8985, 0.4985], ["Al", 0.3552, 0.1952, 0.9519], ["O", 0.8165, 0.6367, 0.6414], ["Si", 0.6524, 0.3446, 0.7736], ["Si", 0.0383, 0.8775, 0.6677], ["N", 0.3339, 0.3067, 0.8256], ["O", 0.8838, 0.1567, 0.6635], ["O", 0.5687, 0.2183, 0.8737], ["N", 0.3576, 0.438, 0.696], ["Al", 0.3632, 0.8556, 0.5033], ["O", 0.3049, 0.0077, 0.6171], ["O", 0.8814, 0.8072, 0.5955], ["O", 0.5089, 0.0542, 0.649], ["Al", 0.8789, 0.2255, 0.9082], ["Si", 0.1168, 0.6772, 0.5046], ["O", 0.0997, 0.6423, 0.9866], ["Al", 0.2395, 0.1719, 0.5042], ["N", 0.2211, 0.6683, 0.7646], ["N", 0.1526, 0.5203, 0.8286], ["O", 0.3044, 0.1907, 0.7552], ["Al", 0.6079, 0.8719, 0.9104], ["O", 0.3553, 0.8622, 0.9699], ["Si", 0.5662, 0.7154, 0.5466], ["Si", 0.6429, 0.4891, 0.5517], ["Si", 0.9281, 0.6835, 0.6169], ["Al", 0.2966, 0.5708, 0.7213], ["Si", 0.589, 0.0845, 0.6055], ["Al", 0.7266, 0.9137, 0.8296], ["N", 0.0485, 0.4044, 0.7582], ["O", 0.8766, 0.443, 0.4502], ["O", 0.6497, 0.9724, 0.9488], ["O", 0.9469, 0.3906, 0.8376], ["N", 0.6803, 0.0852, 0.7056], ["O", 0.988, 0.7444, 0.5053], ["Si", 0.7768, 0.7099, 0.8635], ["Si", 0.6815, 0.2409, 0.8384], ["O", 0.0659, 0.2393, 0.6164], ["O", 0.6172, 0.74, 0.9681], ["O", 0.8885, 0.3781, 0.9202], ["N", 0.0341, 0.1556, 0.9239], ["Al", 0.4081, 0.2627, 0.8712], ["N", 0.0148, 0.8956, 0.7757], ["N", 0.2991, 0.1836, 0.9019], ["N", 0.3739, 0.8946, 0.4505], ["O", 0.9783, 0.0534, 0.564], ["N", 0.1075, 0.406, 0.5466], ["O", 0.4441, 0.4161, 0.6244], ["N", 0.7433, 0.4342, 0.5194], ["N", 0.7125, 0.9926, 0.6141], ["O", 0.5712, 0.6406, 0.6651], ["O", 0.0053, 0.5865, 0.9134], ["Si", 0.3822, 0.9812, 0.6564], ["N", 0.5379, 0.4258, 0.7545], ["Al", 0.4778, 0.74, 0.8497], ["N", 0.6213, 0.404, 0.6801], ["N", 0.7389, 0.5577, 0.7265], ["O", 0.2332, 0.7295, 0.9188], ["Al", 0.0815, 0.0887, 0.5991], ["O", 0.5914, 0.0326, 0.4783], ["N", 0.2265, 0.1579, 0.5626], ["Al", 0.1746, 0.3069, 0.5852], ["O", 0.7604, 0.331, 0.7409], ["O", 0.4582, 0.8415, 0.8087], ["N", 0.0806, 0.222, 0.7026], ["Al", 0.7903, 0.0306, 0.6647], ["Si", 0.3974, 0.1219, 0.7281], ["N", 0.5396, 0.5774, 0.5356], ["N", 0.7638, 0.8029, 0.4726], ["O", 0.2984, 0.9422, 0.5402], ["Si", 0.8805, 0.5176, 0.9152], ["Al", 0.5172, 0.1274, 0.516], ["O", 0.3911, 0.345, 0.9681], ["N", 0.8658, 0.8172, 0.8435], ["O", 0.6449, 0.7456, 0.8437], ["N", 0.616, 0.2238, 0.6287], ["O", 0.3824, 0.4226, 0.891], ["Al", 0.1545, 0.8191, 0.7516], ["O", 0.1345, 0.5481, 0.6943]]}, "definitions": "The barrier for holes is the channel's valence edge less the insulator's, and that for electrons is the insulator's conduction edge less the channel's. By our own rule, the glass's valence edge passes over one filled level for every 20 anions, which in oxides usually puts it 0.2 to 0.7 eV under the highest, and with nitrogen can put it further. Its conduction edge passes over up to as many empty levels that are spread over fewer than ten atoms.", "run_times": ["r²SCAN and HSE06 on the channel's crystal in our DFT code (8 atoms): 46 s on 16 vCPUs (Intel Xeon).", "melt, quench and vibrations of the glass with PET-MAD, 6 runs (122 atoms): 2,355 to 3,455 s each on 4 vCPUs (AMD EPYC).", "r²SCAN relaxation of the glass in our DFT code, 6 runs (122 atoms): 114 to 512 s each on 16 vCPUs (AMD EPYC, Intel Xeon).", "levels of the glass in our DFT code, once with HSE06 and twice with dielectric-dependent PBE0, 6 runs (122 atoms): 150 to 488 s each on 16 vCPUs (AMD EPYC, Intel Xeon).", "melt and quench of the insulator on the channel with PET-MAD, 10 runs (261 atoms): 711 to 1,678 s each on 16 vCPUs (AMD EPYC, Intel Xeon).", "r²SCAN relaxation of the stack in our DFT code, 10 runs (261 atoms): 189 to 531 s each on 16 vCPUs (AMD EPYC, Intel Xeon)."]}